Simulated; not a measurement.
{"formula": "ScVCu4Zn2", "space_group": "P4/mmm", "property": "plasma frequency and Fermi velocity", "method": {"name": "r²SCAN", "program": "The DFT code and BoltzTraP2 26.3.1", "known_error": "In our tests on 28 metals, its plasma frequencies missed the measured ones by 13% in the median and were mostly too high, most of all in the magnets Fe and FeSn, at 1.7 and 2.6 times the measured."}, "notes": ["BoltzTraP2 interpolated the bands from 100 irreducible k-points. The sums over the Fermi surface are at 300 K, without spin–orbit coupling. The plasma frequency is Drude's, unscreened. All electrons are taken to have one mean free path λ, which isn't calculated. Correlations that make electrons heavier are left out.", "These are the figures of the magnetic order that is given, and can change much with that order."], "caution": "The crystal's structure or ground state is in some doubt; see the notes after the results.", "structure": {"cell": {"a": 4.253, "c": 5.958}, "sites": [["Sc", "1a", 0, 0, 0], ["V", "1d", 0.5, 0.5, 0.5], ["Cu", "4i", 0, 0.5, 0.2689], ["Zn", "1b", 0, 0, 0.5], ["Zn", "1c", 0.5, 0.5, 0]], "relaxed_in": "r²SCAN", "starting_structure": "a calculated one from the Open Quantum Materials Database"}, "values": {"plasma_frequency_eV": 2.89, "rms_fermi_velocity_1e5_m_per_s": 3.85, "resistivity_times_mean_free_path_1e-16_ohm_m2": 23.8, "lowest_plasma_frequency_eV": 2.45, "highest_plasma_frequency_eV": 3.08, "resistivity_times_mean_free_path_along_best_axis_1e-16_ohm_m2": 21.6, "resistivity_times_mean_free_path_along_worst_axis_1e-16_ohm_m2": 30.2}, "ground_state": {"method": "r²SCAN", "program": "dft", "energy_above_hull_meV_per_atom": 71, "magnetic_order": "antiferromagnetic"}, "notes_on_the_results": {"notes": ["The plasma frequency is 3.08 eV in the ab plane and 2.45 along c, with a root mean square of 2.89. On their own k-mesh, these sums have 0.29 states per eV and atom at the Fermi level.", "The resistivity times λ is 21.6 × 10⁻¹⁶ Ω m² in the ab plane and 30.2 along c, with a harmonic mean of 23.8.", "The remaining notes are on the crystal's structure and ground state.", "Only some starts reach its moments, and DFT often gives such a metal moments that the real one lacks, so this one's may not be real."]}, "run_times": {"this_property": ["r²SCAN single point with band energies, 3 runs (16 atoms, 432 k-points, spin-polarised): from 55 s (bands at 100 k-points) to 87 s (bands at 320 k-points) on 16 vCPUs (Intel Xeon), summing to 3.4 min.", "BoltzTraP2, band interpolation and Boltzmann transport, 2 runs (16 atoms, 16 bands): 4 s (46 irreducible k-points) and 7 s (100 irreducible k-points) on 4 vCPUs (AMD EPYC).", "Together these used 55 vCPU-minutes."]}}